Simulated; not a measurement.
{"material": "amorphous As₄₁Te₅₉", "family": "selector and phase-change alloys", "design": {"base": "Te", "second": "As", "second_percent": 41, "third": null, "third_percent": 0, "fourth": null, "fourth_percent": 0}, "nominal_atomic_percent": {"As": 41.0, "Te": 59.0}, "method": "One cell of this glass, which learned potentials quenched from the melt and DFT then relaxed. One cell's values scatter about the glass's. The melts were cooled under a load, which was chosen to bring six trial glasses near their measured densities. So fast a quench leaves more disorder than a real glass has, and the composition may really crystallise or unmix. VASP then calculated the cells in r²SCAN+rVV10 at one k-point, without spin. A cell counts as relaxed if no force is over 0.15 eV/Å. A learned potential proposes how the ions follow a strain or a field, and directions in which it slides are pinned. That can leave one cell's modulus a fifth too high. The moduli are Voigt's averages, an upper bound. Neighbours are counted within 0.4 Å of the sum of their covalent radii but not across four-membered rings, and their means are over the atoms. The mean bond length averages each kind of bond's median. The formation energy is from the elements' crystals and molecules, whose runs had their own cutoff and k-meshes, with no correction. The electrons' responses are plain r²SCAN's. The spectrum is of independent electrons on a finer mesh, with the empty bands raised by HSE06's shift. Tauc's line is fitted where α is 100,000 to 400,000 per cm. The index is at 1550 nm, from that spectrum alone. The index leaves out the defects' absorption, below the Tauc gap or under 0.25 eV in r²SCAN. A nearly gapless cell's index can be a fifth from the others'.", "check_against_measurements": {"summary": "Against measurements on chalcogenide films and glasses, this method's mean error, and its root-mean-square error in a change, were: density 3% low and 4% (32 cases, and 1 with no value); Young's modulus 14% low and 20% (32 cases); index 7% high and 11% (18 cases); dielectric constant κ 4% high and 24% (8 cases, and 2 with no value); Tauc gap 22% low and 29% (27 cases). Over amorphous materials of all sorts, they were 1% high and 2% for 50 bond lengths, and 1% high and 13% for 53 coordination numbers. Between like materials the Tauc gap did no better than predicting no change. There were too few cases to judge dielectric constant κ. No formation energy or thermal conductivity was compared.", "properties": {"density": {"bar": "met", "least_change_taken_as_resolved": "10%"}, "Young's modulus": {"bar": "missed, with an error in a change of 20%, against a bar of 13% and 44% for predicting no change", "least_change_taken_as_resolved": "22%"}, "refractive index": {"bar": "missed, with an error in a change of 11%, against a bar of 3.5% and 22% for predicting no change", "least_change_taken_as_resolved": "13%"}, "mean bond length": {"bar": "missed, with an error in a change of 2.7% among films, against a bar of 2% and 22% for predicting no change", "least_change_taken_as_resolved": "4%"}, "mean coordination number": {"bar": "missed, with an error in a change of 13% (15% among films), against a bar of 10% and 69% for predicting no change", "least_change_taken_as_resolved": "17%"}}, "failed": {"Tauc gap, between like materials": "an error in a change of 29%, against a bar of 9% and 24% for predicting no change"}}, "atoms_in_the_cell": {"As": 40, "Te": 58}, "density_g_per_cm3": 5.429, "youngs_modulus_gpa": 20.367, "mean_coordination": 2.51, "mean_bond_length_angstrom": 2.668, "formation_energy_ev_per_atom": 0.119, "refractive_index": 4.547, "tauc_gap_ev": 0.587, "bulk_modulus_gpa": 16.616, "shear_modulus_gpa": 7.859, "hse06_gap_between_levels_at_gamma_ev": 0.33, "failures": ["It gave no response to a field. Its gap in r²SCAN is under 0.25 eV, which is too narrow for a finite field."], "structure_from_the_learned_potential": {"cubic_cell_side_angstrom": 14.524, "positions_angstrom": {"As": [[6.68, 10.665, 8.008], [9.006, 13.277, 0.177], [4.732, 6.455, 5.638], [4.039, 10.153, 0.348], [13.422, 6.379, 13.087], [13.206, 9.388, 13.63], [5.403, 12.522, 2.812], [10.61, 4.774, 11.515], [9.164, 3.968, 8.056], [4.678, 1.32, 3.911], [5.069, 1.79, 14.478], [12.67, 11.747, 14.306], [2.242, 13.488, 8.35], [5.725, 3.565, 3.859], [13.753, 11.944, 8.799], [8.642, 6.205, 11.167], [3.34, 2.257, 12.773], [12.12, 11.161, 10.478], [10.249, 11.183, 14.203], [5.412, 11.82, 9.803], [9.82, 10.478, 9.816], [6.304, 3.847, 0.411], [5.651, 5.641, 13.395], [10.875, 8.653, 8.429], [10.22, 10.147, 1.942], [6.656, 0.151, 2.906], [1.925, 14.419, 10.628], [10.075, 9.51, 6.243], [4.499, 4.763, 7.436], [3.637, 4.877, 4.05], [0.18, 7.027, 1.119], [7.311, 10.873, 2.613], [12.12, 6.667, 11.023], [11.042, 1.503, 9.934], [0.955, 5.55, 12.005], [10.723, 7.659, 4.732], [11.24, 3.892, 9.347], [4.525, 1.92, 9.274], [4.239, 0.5, 11.249], [0.968, 9.075, 14.521]], "Te": [[8.784, 5.96, 5.234], [12.853, 4.068, 14.126], [12.355, 10.622, 5.43], [12.796, 2.684, 6.229], [14.157, 9.373, 11.055], [2.165, 12.103, 12.082], [12.699, 9.234, 2.025], [0.656, 0.888, 4.773], [2.599, 7.151, 9.045], [5.765, 9.694, 11.381], [5.008, 12.629, 0.216], [12.35, 13.154, 6.968], [1.779, 5.011, 0.448], [13.225, 13.829, 3.272], [2.999, 11.071, 9.064], [8.27, 13.236, 12.177], [6.507, 9.296, 0.637], [8.836, 12.2, 8.043], [13.894, 5.28, 4.13], [9.431, 3.85, 2.131], [10.231, 8.328, 12.399], [14.064, 9.666, 7.54], [6.42, 3.338, 6.358], [14.256, 5.446, 9.592], [3.218, 1.921, 1.834], [7.755, 1.456, 11.413], [6.602, 9.275, 4.573], [9.204, 7.251, 0.255], [2.006, 2.601, 9.158], [7.407, 6.814, 3.011], [8.538, 2.879, 13.954], [4.178, 4.487, 11.573], [2.692, 7.95, 6.384], [8.756, 7.023, 8.631], [11.269, 1.691, 2.432], [9.084, 1.231, 8.129], [7.243, 4.134, 9.852], [2.198, 13.888, 14.255], [14.145, 2.563, 12.019], [14.255, 0.714, 14.142], [5.324, 7.616, 9.651], [11.276, 5.997, 1.717], [11.0, 0.466, 14.435], [3.181, 9.857, 2.885], [12.597, 6.536, 6.189], [10.086, 1.211, 5.438], [5.29, 11.493, 5.969], [2.498, 13.331, 4.369], [4.08, 6.525, 0.829], [10.595, 12.288, 3.432], [4.597, 14.432, 7.584], [7.648, 14.09, 5.251], [2.446, 3.694, 6.18], [1.175, 7.48, 3.537], [13.204, 1.041, 8.426], [0.807, 11.589, 2.974], [12.615, 13.203, 12.087], [2.019, 8.086, 12.29]]}}, "structure_relaxed_by_dft": {"cubic_cell_side_angstrom": 14.706, "positions_angstrom": {"As": [[6.67, 10.569, 8.216], [9.216, 13.491, 0.485], [4.868, 6.364, 5.76], [3.991, 10.205, 0.409], [13.518, 6.521, 13.137], [13.309, 9.634, 13.809], [5.441, 12.696, 2.737], [10.578, 4.951, 11.616], [9.409, 3.702, 8.208], [4.839, 1.351, 3.964], [5.019, 1.876, 0.016], [12.875, 12.023, 14.48], [2.317, 13.623, 8.63], [6.013, 3.53, 3.844], [13.91, 12.278, 8.959], [8.582, 6.236, 11.006], [3.333, 2.389, 12.969], [12.204, 11.369, 10.542], [10.446, 11.422, 14.567], [5.434, 11.765, 10.045], [9.972, 10.433, 9.87], [6.337, 3.917, 0.437], [5.766, 5.689, 13.538], [11.06, 8.676, 8.431], [10.579, 10.456, 2.154], [6.739, 0.121, 2.842], [1.934, 14.579, 10.912], [10.243, 9.653, 6.282], [4.482, 4.509, 7.417], [3.899, 4.898, 3.949], [0.138, 7.077, 1.019], [7.394, 11.081, 2.585], [11.978, 6.956, 11.243], [12.085, 1.916, 10.388], [0.793, 5.776, 11.842], [10.814, 7.808, 4.669], [11.517, 4.156, 9.479], [4.719, 1.796, 9.599], [4.229, 0.47, 11.616], [0.937, 9.175, 14.623]], "Te": [[8.83, 6.135, 5.202], [12.898, 4.187, 14.083], [12.545, 10.891, 5.655], [12.396, 2.859, 6.431], [14.161, 9.577, 11.217], [2.161, 12.311, 12.366], [13.058, 9.545, 2.207], [0.567, 0.7, 4.522], [2.676, 7.047, 9.061], [5.697, 9.564, 11.544], [4.709, 12.75, 0.2], [12.456, 13.43, 7.101], [1.776, 5.151, 0.18], [13.533, 13.805, 2.951], [2.989, 11.146, 9.306], [8.04, 13.341, 12.873], [6.575, 9.595, 0.579], [8.801, 12.16, 8.203], [14.103, 5.303, 4.206], [9.768, 3.978, 2.469], [10.316, 8.542, 12.584], [14.384, 10.052, 7.664], [6.617, 3.333, 6.398], [14.33, 5.759, 9.458], [3.238, 1.994, 1.968], [7.811, 1.338, 11.941], [6.74, 9.432, 4.61], [9.386, 7.455, 0.404], [2.275, 2.607, 9.217], [7.469, 6.916, 2.922], [8.547, 2.847, 14.194], [4.272, 4.546, 11.72], [2.738, 7.81, 6.391], [8.836, 7.201, 8.517], [11.497, 1.832, 2.49], [9.381, 1.083, 8.397], [7.45, 4.068, 9.942], [2.007, 14.131, 14.555], [14.268, 2.838, 11.825], [14.29, 0.897, 14.019], [5.392, 7.57, 9.682], [11.5, 6.088, 1.682], [11.216, 0.523, 0.032], [3.325, 9.88, 2.956], [12.723, 6.755, 6.116], [9.972, 1.062, 5.633], [5.401, 11.46, 6.128], [2.455, 13.418, 4.737], [4.084, 6.64, 0.643], [10.833, 12.676, 3.643], [4.763, 14.405, 8.0], [7.716, 13.896, 5.116], [2.611, 3.522, 5.885], [1.146, 7.383, 3.472], [13.646, 1.284, 8.309], [0.977, 11.607, 3.083], [12.701, 13.38, 12.188], [1.911, 8.243, 12.328]]}}, "run_times": ["melt and quench on a learned NEP in LAMMPS, and an anneal on PET-MAD-S 1.6, 6 runs (98 to 102 atoms): 855 to 1,251 s each on 4 vCPUs (AMD EPYC, Intel Xeon).", "r²SCAN+rVV10 relaxation in VASP, 6 runs (98 to 102 atoms): 991 to 1,653 s each on 16 vCPUs (AMD EPYC, Intel Xeon).", "r²SCAN response to a field in VASP, with no result, 3 runs: 79 to 4,551 s each on 16 vCPUs (AMD EPYC, Intel Xeon).", "r²SCAN+rVV10 elastic constants in VASP, 6 runs (98 to 102 atoms): 1,029 to 1,365 s each on 16 vCPUs (AMD EPYC, Intel Xeon).", "HSE06 levels in VASP, 4 runs (98 to 102 atoms): 113 to 462 s each on 16 vCPUs (AMD EPYC).", "r²SCAN optical spectrum in VASP, 4 runs (98 to 102 atoms): 667 to 1,013 s each on 16 vCPUs (AMD EPYC).", "r²SCAN response to a field in VASP (98 atoms): 7,473 s on 16 vCPUs (AMD EPYC)."]}